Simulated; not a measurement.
{"material": "Fm-3m ScAs(100) on P6/mmm YCu₅(10-10)", "family": "joints between two conductors", "design": {"substrate": "YCu5", "film": "ScAs", "fit": 1}, "method": "One abrupt interface between two stoichiometric slabs in vacuum, at 0 K, with the film strained to the substrate. Indices are on the axes of each space group's standard setting. Each crystal was relaxed beforehand in r²SCAN+rVV10 in VASP. The learned potential PET-MAD ranked its faces and endings, and with D3 chose the arrangement, and but for magnetic metals and some other magnets set the film's thinning and inner displacements and each slab's far face, which DFT holds as they are. r²SCAN+rVV10 in our DFT code (PAW, 480 eV, dipole correction) relaxed up to 6 Å on each side of the interface, and the same atoms of each slab alone, for up to three pairs of endings. The values are those of the pair with the highest work of separation less the cost of its two cuts, which is the potential's less what the bare slabs gain in DFT.", "check_against_measurements": {"summary": "The works were compared with published values for 30 pairs. The 6 pairs of solid elements, whose values rest on estimated surface energies, were 0.27 J/m² off (root mean square), but the 24 of a metal on a carbide, nitride or boride, mostly measured as liquid drops and then raised by 28% (the median by which the solid metals' calculated surface energies exceed their liquids' measured surface tensions), were 1.3 J/m² too high on average, and their differences hardly beat predicting none (1.15 against 1.26 J/m²). The work functions of 41 faces, nearly all of elements, were 0.31 eV off, and 0.11 eV too low on average. Works between other compounds, and the distance, are unchecked. About a fifth of the library was added after this comparison: most of its magnets, ordered alloys and semimetals, every crystal of over 24 atoms, and those with Pr, Nd or a noble gas.", "properties": {"work of separation": {"bar": "missed, with an error in a change of 1.18 J/m², against a bar of 0.45 and 1.44 for predicting no change", "least_change_taken_as_resolved": "1.45 J/m²"}, "contact potential": {"bar": "missed, with an error in a change of 0.41 eV, against a bar of 0.30 and 0.82 for predicting no change", "least_change_taken_as_resolved": "0.45 eV"}}}, "warnings": ["Nothing tests how far the two crystals would react in time, or whether this interface could be grown. Other faces, endings or oxygen contents can give very different values."], "caution": "Some of these results are doubtful; see the notes after them.", "substrate": {"formula": "YCu5", "space_group": "P6/mmm", "lattice_lengths_A": [4.995, 4.995, 4.01], "face": "(10-10)", "cells_in_the_ending": 1, "outer_planes_before_relaxing": "YCu, Cu at 1.4 Å, Cu₂ at 2.2 Å, Cu at 2.9 Å", "on_the_relaxed_bare_face": "each element's outermost atom lies at a depth of 0.0 Å for Cu and 0.0 Å for Y", "bare_work_function_eV": 3.41}, "film": {"formula": "ScAs", "space_group": "Fm-3m", "lattice_lengths_A": [5.47, 5.47, 5.47], "face": "(100)", "cells_in_the_ending": 1, "outer_planes_before_relaxing": "ScAs, ScAs at 2.7 Å", "on_the_relaxed_bare_face": "each element's outermost atom lies at a depth of 0.0 Å for As and 0.2 Å for Sc", "note": "The lattice lengths are the unstrained crystal's, and the bare levels the strained film's.", "bare_work_function_eV": 4.32}, "fit": "4 cells of ScAs(100) on 3 of YCu₅(10-10), with [011] along [0001], in 60.1 Å² and 94 atoms; the film is strained by +3.7% and −3.1% in the plane and +0.1% along its normal", "values": {"work_of_separation_J_per_m2": 1.76, "shortest_distance_across_A": 2.74, "contact_potential_eV": 0.9}, "standard_errors": {}, "definitions": {"work_of_separation_J_per_m2": "The energy to part the interface into two relaxed slabs, with the film still strained.", "shortest_distance_across_A": "The shortest distance between an atom of the substrate and one of the film.", "contact_potential_eV": "The film's work function less the substrate's, on the bare faces that join."}, "search": ["the learned potential PET-MAD, with D3's dispersion, relaxed 32 placings of 2 pairs of endings, and has a work of separation of 2.03 J/m² for this one", "YCu₅ ends, before relaxing and in one cell of its face, in YCu, Cu at 1.4 Å, Cu₂ at 2.2 Å, Cu at 2.9 Å", "ScAs ends, before relaxing and in one cell of its face, in ScAs, ScAs at 2.7 Å"], "other_endings": ["in the same DFT with YCu₅ ending in Cu, Cu₂ at 0.7 Å, Cu at 1.4 Å, YCu at 2.9 Å, which ranks 0.19 J/m² behind: contact potential −0.05 eV and work of separation 1.57 J/m², with a bare work function of 4.37 eV for YCu₅ and As–Cu nearest across (its joined cell's furthest atom, of Cu, moved 0.33 Å)"], "bonding": "shortest distance across 2.74 Å (As–Cu, the film's atom first); contacts within 1.17 times their covalent radii and 0.7 Å of both atoms' shortest: As–Cu 3.3 per nm² at 2.74–2.75 Å, As–Y 6.7 per nm² at 2.77–3.02 Å, Sc–Cu 6.7 per nm² at 2.78–3.36 Å, Sc–Y 3.3 per nm² at 3.43 Å", "structure": {"cell_A": [[4.01, 0.0, 0.0], [0.0, 14.985, 0.0], [0.0, 0.0, 38.4]], "symbols": "Cu Cu Cu Cu Y Cu Cu Cu Cu Cu Y Cu Cu Cu Cu Cu Y Cu Cu Cu Cu Cu Y Cu Cu Cu Cu Cu Y Cu Cu Cu Cu Cu Y Cu Cu Cu Cu Cu Y Cu Cu Cu Cu Cu Y Cu Cu Cu Cu Cu Y Cu Sc As Sc As Sc As Sc As Sc As Sc As Sc As Sc As Sc As Sc As Sc As Sc As Sc As Sc As Sc As Sc As Sc As Sc As Sc As Sc As", "substrate_atoms": 54, "positions_from_the_learned_potential_A": [[4.0, 14.98, 6.78], [2.0, 1.2, 7.47], [2.0, 3.79, 7.47], [4.01, 2.5, 7.96], [4.0, 0.0, 9.5], [2.0, 2.5, 9.53], [0.0, 2.5, 10.97], [2.01, 3.75, 11.67], [2.01, 1.25, 11.67], [0.0, 4.99, 12.39], [4.0, 2.5, 13.77], [2.01, 14.92, 13.81], [4.01, 14.96, 15.22], [2.0, 1.23, 15.9], [2.0, 3.75, 15.89], [0.0, 2.48, 16.58], [0.0, 0.02, 18.06], [2.01, 2.49, 17.97], [4.0, 4.99, 6.78], [2.0, 6.2, 7.47], [2.0, 8.79, 7.47], [4.01, 7.49, 7.96], [4.0, 5.0, 9.5], [2.0, 7.49, 9.53], [0.0, 7.49, 10.97], [2.01, 8.74, 11.67], [2.01, 6.24, 11.67], [0.0, 9.99, 12.39], [4.0, 7.5, 13.8], [2.0, 5.05, 13.81], [4.01, 5.02, 15.22], [2.0, 6.24, 16.08], [2.0, 8.74, 16.02], [4.01, 7.47, 16.64], [0.0, 4.93, 18.05], [2.01, 7.54, 18.29], [4.0, 9.99, 6.78], [2.0, 11.19, 7.47], [2.0, 13.78, 7.47], [4.01, 12.49, 7.96], [4.0, 9.99, 9.5], [2.0, 12.49, 9.53], [0.0, 12.49, 10.97], [2.01, 13.74, 11.67], [2.01, 11.24, 11.67], [0.0, 14.98, 12.39], [0.01, 12.48, 13.8], [2.01, 10.0, 13.82], [4.01, 9.99, 15.19], [2.01, 11.23, 16.03], [2.01, 13.73, 16.07], [0.0, 12.5, 16.64], [0.0, 9.99, 17.94], [2.01, 12.47, 18.33], [2.01, 2.57, 31.43], [0.01, 0.69, 31.62], [0.01, 0.69, 28.82], [2.01, 2.57, 28.8], [2.01, 2.56, 26.08], [0.01, 0.69, 26.08], [0.01, 0.69, 23.41], [2.01, 2.56, 23.36], [2.01, 2.56, 20.67], [0.0, 0.7, 20.74], [2.01, 13.81, 31.43], [0.01, 11.93, 31.62], [0.01, 11.93, 28.82], [2.01, 13.8, 28.8], [2.01, 13.8, 26.08], [0.01, 11.93, 26.08], [0.01, 11.92, 23.38], [2.01, 13.76, 23.38], [2.01, 13.84, 20.78], [0.0, 12.02, 20.08], [2.01, 10.06, 31.43], [0.01, 8.19, 31.62], [0.01, 8.19, 28.82], [2.01, 10.06, 28.8], [2.01, 10.06, 26.08], [0.01, 8.18, 26.08], [0.01, 8.2, 23.36], [2.01, 10.06, 23.29], [2.01, 10.06, 20.65], [0.0, 8.12, 20.2], [2.01, 6.32, 31.43], [0.01, 4.44, 31.62], [0.01, 4.44, 28.82], [2.01, 6.31, 28.8], [2.01, 6.31, 26.08], [0.01, 4.44, 26.08], [0.01, 4.44, 23.42], [2.01, 6.36, 23.38], [2.01, 6.28, 20.78], [0.0, 4.43, 20.75]], "relaxed_positions_A": [[4.0, 14.98, 6.78], [2.0, 1.2, 7.47], [2.0, 3.79, 7.47], [4.01, 2.5, 7.96], [4.0, 0.0, 9.5], [2.0, 2.5, 9.53], [0.0, 2.5, 10.97], [2.01, 3.75, 11.67], [2.01, 1.25, 11.67], [0.0, 4.99, 12.39], [4.01, 2.49, 13.77], [2.01, 14.92, 13.83], [4.01, 14.93, 15.24], [2.01, 1.21, 15.92], [2.01, 3.75, 15.9], [0.0, 2.47, 16.59], [0.0, 0.0, 18.08], [2.01, 2.49, 17.98], [4.0, 4.99, 6.78], [2.0, 6.2, 7.47], [2.0, 8.79, 7.47], [4.01, 7.49, 7.96], [4.0, 5.0, 9.5], [2.0, 7.49, 9.53], [0.0, 7.49, 10.97], [2.01, 8.74, 11.67], [2.01, 6.24, 11.67], [0.0, 9.99, 12.39], [4.01, 7.49, 13.79], [2.01, 5.04, 13.82], [4.01, 5.03, 15.22], [2.01, 6.22, 16.1], [2.01, 8.74, 16.02], [4.01, 7.46, 16.62], [0.0, 4.93, 18.05], [2.0, 7.54, 18.25], [4.0, 9.99, 6.78], [2.0, 11.19, 7.47], [2.0, 13.78, 7.47], [4.01, 12.49, 7.96], [4.0, 9.99, 9.5], [2.0, 12.49, 9.53], [0.0, 12.49, 10.97], [2.01, 13.74, 11.67], [2.01, 11.24, 11.67], [0.0, 14.98, 12.39], [0.0, 12.48, 13.8], [2.01, 9.99, 13.83], [4.01, 9.99, 15.2], [2.01, 11.21, 16.06], [2.01, 13.72, 16.12], [0.0, 12.47, 16.64], [0.0, 9.95, 17.99], [2.01, 12.41, 18.35], [2.01, 2.6, 31.53], [0.01, 0.72, 31.71], [0.0, 0.72, 28.92], [2.01, 2.59, 28.89], [2.01, 2.59, 26.18], [0.0, 0.72, 26.18], [0.0, 0.72, 23.5], [2.01, 2.59, 23.45], [2.01, 2.59, 20.75], [0.0, 0.71, 20.78], [2.01, 13.83, 31.53], [0.01, 11.96, 31.71], [0.0, 11.96, 28.92], [2.01, 13.83, 28.89], [2.01, 13.83, 26.18], [0.0, 11.96, 26.18], [0.0, 11.95, 23.49], [2.01, 13.8, 23.47], [2.01, 13.86, 20.86], [0.0, 12.02, 20.18], [2.01, 10.09, 31.53], [0.01, 8.21, 31.71], [0.0, 8.21, 28.92], [2.01, 10.08, 28.89], [2.01, 10.08, 26.18], [0.0, 8.21, 26.18], [0.0, 8.22, 23.44], [2.01, 10.1, 23.39], [2.01, 10.09, 20.77], [0.0, 8.19, 20.42], [2.01, 6.34, 31.53], [0.01, 4.47, 31.71], [0.0, 4.47, 28.92], [2.01, 6.34, 28.89], [2.01, 6.34, 26.18], [0.0, 4.46, 26.18], [0.0, 4.46, 23.5], [2.01, 6.36, 23.47], [2.01, 6.32, 20.86], [0.0, 4.47, 20.79]], "largest_force_eV_per_A": 0.045}, "notes_on_the_results": {"warnings": ["ScAs has few states at its Fermi level, which its faces, strain or doping can therefore move, and it's calculated without spin–orbit coupling."]}, "run_times": ["structure search with the learned potential PET-MAD and D3 (94 atoms): 176 s on 16 vCPUs (AMD EPYC).", "r²SCAN+rVV10 relaxation of a slab in our DFT code, 5 runs (40 to 94 atoms): 31 to 289 s each on 16 vCPUs (Intel Xeon).", "r²SCAN+rVV10 single point of a slab in our DFT code, 2 runs (94 atoms): 193 to 370 s each on 60 vCPUs (AMD EPYC).", "r²SCAN+rVV10 single point of a slab in our DFT code, 3 runs (40 to 54 atoms): 118 to 451 s each on 16 vCPUs (Intel Xeon)."]}